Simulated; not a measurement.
{"formula": "Na2In", "space_group": "C222_1", "property": "surface energy and work function", "of": {"face": "(0 1 0)", "terminations": ["2 Na, with 2 In at 0.72 Å beneath it as cut", "2 In, with Na at 0.19 Å beneath it as cut"]}, "method": {"name": "r²SCAN on a slab", "program": "dft", "known_error": "In our r²SCAN tests, work functions were 0.2 eV too low on average and up to 0.7 (37 faces of 16 crystals), and five elements' mean surface energies within 21% of measurement; compounds' are untested."}, "notes": ["The surface stress is rough: in our test on one face of a metal, it went from 0.8 to 1.9 N/m with the mesh and the thickness.", "The cut breaks 17.6 Na–In (3.23 to 3.67 Å) and 11.7 Na–Na (3.27 to 3.54 Å) bonds per nm², for the two new faces together.", "The slab's two sides differ, so its energy and stress are their means, and any pair of numbers is in the order of the terminations.", "The slab is bare and stoichiometric. A learned potential (PET-OMat) chose its cut and starting positions, from which r²SCAN relaxed it, with its middle held. A reconstruction may have been missed, and no other thickness was tried."], "caution": "Some of these results are doubtful; see the notes after them.", "structure": {"cell": {"a": 8.787, "b": 13.744, "c": 11.632}, "sites": [["Na", "4a", 0.0888, 0, 0], ["Na", "4b", 0, 0.5663, 0.25], ["Na", "8c", 0.0887, 0.3622, 0.4171], ["Na", "8c", 0.1989, 0.1988, 0.1688], ["Na", "8c", 0.2256, 0.1223, 0.4577], ["In", "8c", 0.0435, 0.2128, 0.8775], ["In", "8c", 0.1742, 0.0523, 0.724]], "relaxed_in": "r²SCAN", "starting_structure": "a calculated one from the Materials Project", "slab": {"atoms": 48, "thickness_A": 13.7, "surface_cell": {"a": 8.79, "b": 11.63, "gamma": 90.0}}}, "values": {"mean_surface_energy_J_per_m2": 0.4, "work_function_eV": [2.48, 2.97], "mean_tensile_surface_stress_averaged_over_directions_N_per_m": 0.0, "outer_atoms_move_out_from_slab_middle_A": [{"Na": 0.57}, {"In": -0.54}]}, "ground_state": {"method": "r²SCAN", "program": "dft", "energy_above_hull_meV_per_atom": 0, "magnetic_order": "none"}, "notes_on_the_results": {"notes": ["Relaxing moves Na atoms by up to 1.1 Å, so the values are of a face that has rearranged, and may no longer end as it was cut.", "Another cut of this face, which the learned potential puts about as low or lower, wasn't calculated to the end or failed a check.", "The remaining notes are on the crystal's structure and ground state.", "Learned potentials relaxed some other structures of this formula and put them higher, and DFT didn't calculate them, so one may still be lower."]}, "run_times": {"this_property": ["The learned potential PET-OMat, first guess at the structure, which DFT may not use (24 atoms): 11 s on 4 vCPUs (AMD EPYC).", "The learned potential PET-OMat, screening and relaxations of candidate slabs, 3 runs (at most 112 atoms): from 62 s (1 face) to 8.0 min (12 faces) on 16 vCPUs (AMD EPYC), summing to 12 min.", "r²SCAN relaxation in a fixed cell, 6 runs (cell with vacuum): from 55 s (48 atoms, 20 k-points, 4 steps) to 3.6 min (48 atoms, 20 k-points, 11 steps) on 16 vCPUs, summing to 12 min.", "r²SCAN single point, 10 runs: from 31 s (24 atoms, 294 k-points) to 2.2 min (24 atoms, 315 k-points) on 16 vCPUs, summing to 13 min.", "Together these used 9.9 vCPU-hours.", "These runs were for 6 cuts of its faces together."]}}